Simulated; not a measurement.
{"formula": "Li2AmBr6", "space_group": "P-31m", "property": "one free layer's structure and bands, and the energy to peel it off the crystal", "method": {"name": "r²SCAN+rVV10, with HSE06 for the gap that is marked so", "program": "our DFT code", "known_error": "Layers with moments or a Hubbard U are all but untested against measurement, and in our tests of r²SCAN+rVV10 on others its exfoliation energies lay within the wide scatter of measurements for three crystals and 35% under the one measurement for a fourth, the gaps of 11 monolayers were on average a fifth narrower than tunnelling spectra give on a substrate (which itself narrows them), and the ionisation energies of three dichalcogenides were within 0.15 eV of the usual values on a substrate, so that with the narrow gaps their affinities came out 0.4 to 0.6 eV too large, while wide-gap BN's ionisation energy was 1.5 eV too small. Those tests were all without HSE06."}, "notes": ["The gap is called direct or indirect in the zone of the layer's magnetic cell.", "X lies along the layer's a, and Y along its b.", "The f electrons may fill other orbitals in each run in HSE06 or with spin–orbit coupling, which isn't checked, so those gaps are less sure.", "The layer's other figures leave out spin–orbit coupling.", "The free layer keeps the order of spins that it has within the crystal, and no other was tried.", "The crystal's spins or orbitals distort it. The bulk structure given here averages that out, but the layer keeps it, and its strain and contacts are counted from the distorted crystal.", "The shortest contact between the crystal's layers is Br–Br.", "The layer was relaxed with about 14 Å of vacuum between its images, keeping its symmetry, and wasn't tested for distortions or unstable vibrations. Its cell is converged to about 0.3% by its stress, with any steps made between relaxations in fixed cells.", "The space group and the ground state are the bulk crystal's, as are the sizes of the errors in the later notes, though their warnings about the method hold for the layer too.", "The remaining notes are on the crystal's structure and ground state.", "Nearly all the compounds of Am from which the hull is built are copies of like elements' compounds, so a missing competing phase is likelier than usual.", "A partly filled 5f shell has several states in r²SCAN, and a calculation can end in one that is up to 0.1 eV per atom above the lowest, with another gap and another ranking of the magnetic orders. In our tests against measurement, r²SCAN bound trivalent americium too weakly, by about 0.8 eV for each Am atom, and tetravalent by 0.4. So it can make americium divalent where it really isn't.", "r²SCAN puts the filled 5f levels of americium too high and the empty ones too low, so the real gap may be much wider than r²SCAN's, as it was by 1.5 to 2 eV in our tests of three dioxides.", "r²SCAN+rVV10 can choose the wrong magnetic order, or give one to a crystal that really has none."], "caution": "Some of these results are doubtful; see the notes after them.", "structure": {"free_layer": {"layer_group_in_its_standard_setting": "c2/m11", "cell": {"a": 6.987, "b": 11.665, "gamma": 90.0}, "columns": ["element", "x", "y", "height_Å", "moment_within_its_sphere_μB"], "atoms": [["Li", 0.0, 0.3348, 0.0, 0.0], ["Li", 0.0, 0.6652, 0.0, 0.0], ["Li", 0.5, 0.1652, 0.0, 0.0], ["Li", 0.5, 0.8348, 0.0, 0.0], ["Am", 0.0, 0.0, 0.0, 5.39], ["Am", 0.5, 0.5, 0.0, -5.39], ["Br", 0.1746, 0.1668, -1.526, -0.09], ["Br", 0.1746, 0.8332, -1.526, -0.09], ["Br", 0.6746, 0.3332, -1.526, 0.09], ["Br", 0.6746, 0.6668, -1.526, 0.09], ["Br", 0.1637, 0.5, -1.504, 0.06], ["Br", 0.6637, 0.0, -1.504, -0.06], ["Br", 0.3363, 0.0, 1.504, -0.06], ["Br", 0.8363, 0.5, 1.504, 0.06], ["Br", 0.3254, 0.3332, 1.526, 0.09], ["Br", 0.3254, 0.6668, 1.526, 0.09], ["Br", 0.8254, 0.1668, 1.526, -0.09], ["Br", 0.8254, 0.8332, 1.526, -0.09]], "relaxed_in": "r²SCAN+rVV10"}, "bulk_crystal": {"cell": {"a": 6.853, "c": 6.185}, "sites": [["Li", "2c", "1/3", "2/3", 0], ["Am", "1a", 0, 0, 0], ["Br", "6k", 0.3379, 0, 0.2454]], "relaxed_in": "r²SCAN+rVV10", "starting_structure": "a calculated one, made by putting other elements into a structure from the Materials Project or the Crystallography Open Database, with its cell estimated from like compounds, by learned potentials and a fit to DFT's volumes"}}, "values": {"exfoliation_energy_meV_per_Å2": 11.9, "exfoliation_energy_meV_per_atom": 54, "layer_band_gap_eV": 0.41, "layer_gap_is_direct": null, "layer_least_direct_gap_eV": 0.42, "layer_least_direct_gap_at": "Y", "layer_band_gap_hse06_eV": 1.29, "layer_band_gap_with_spin_orbit_eV": 0.41, "layer_ionisation_energy_eV": 7.24, "layer_electron_affinity_eV": 6.83, "layer_magnetic_order": "antiferromagnetic", "layer_thickness_between_outermost_nuclei_Å": 3.05, "layer_strain_when_freed_percent": {"least": 0.1, "greatest": 0.2}, "layer_spacing_in_the_crystal_Å": 6.18, "shortest_contact_between_layers_Å": 3.84}, "ground_state": {"method": "r²SCAN+rVV10", "program": "our DFT code", "energy_above_hull_meV_per_atom": 44, "magnetic_order": "antiferromagnetic"}, "notes_on_the_results": {"notes": ["The layer's gap comes out indirect, with its valence top at Y and its conduction bottom at S, but by under 0.1 eV, too little for the method to settle.", "In HSE06, by our DFT code, at the same positions and without spin–orbit coupling, the layer's gap is 1.29 eV. With americium this gap may depend on the code: in our one test, of its diiodide, VASP's was 0.4 eV narrower than our DFT code's. The crystal's gap in HSE06 is 1.09 eV.", "In our DFT code's r²SCAN+rVV10, the layer's gap is 0.41 eV with spin–orbit coupling and 0.41 eV without. The gaps alone don't show whether it has inverted the bands. The run with the coupling was started with the spins along the layer's normal.", "The cell given is the layer's magnetic one, with 2 times the area of its chemical cell.", "The layer keeps about the crystal's gap, which suggests that its f electrons fill the same orbitals. If they don't, the exfoliation energy may be far off.", "The remaining notes are on the crystal's structure and ground state.", "The ground state's moments on americium are the spins alone, without the orbital moments that spin–orbit coupling brings. The real moments on americium, and their order, may be quite different, or they may vanish.", "In its magnetic order, a distortion strains the crystal by up to 1.8% and shifts atoms by up to 0.03 Å, which is averaged out in the structure that is given."]}, "run_times": {"this_property": ["Our DFT code, r²SCAN+rVV10 single point, 9 runs (18 atoms, spin-polarised): from 51 s (90 k-points) to 2.6 min (15 k-points, cell with vacuum) on 16 vCPUs, summing to 12 min.", "Our DFT code, r²SCAN+rVV10 relaxation in a fixed cell, 4 runs (18 atoms, 15 k-points, spin-polarised, cell with vacuum, 3 steps): 2.2 to 4.8 min each on 16 vCPUs, summing to 13 min.", "Our DFT code, r²SCAN+rVV10 single point with band energies, 5 runs (18 atoms, spin-polarised, cell with vacuum): from 83 s to 3.0 min (both of those: 15 k-points, bands at 55 k-points) on 16 vCPUs, summing to 11 min.", "Our DFT code, HSE06 single point with band energies, 4 runs (18 atoms, spin-polarised): from 6.1 min (18 k-points, bands at 2 k-points) to 28 min (4 k-points, bands at 4 k-points, cell with vacuum) on 32 vCPUs (Intel Xeon), summing to 67 min.", "Our DFT code, PBEsol+U single point, 5 runs (18 atoms, spin-polarised): from 11 s (6 k-points) to 1.8 min (4 k-points, cell with vacuum) on 4 vCPUs (Intel Xeon), summing to 3.5 min.", "Our DFT code, PBEsol+U search for the lowest filling of the orbitals, 2 runs (18 atoms, spin-polarised, light settings): 53 s (6 k-points) and 8.7 min (4 k-points, cell with vacuum) on 4 vCPUs (Intel Xeon).", "Our DFT code, r²SCAN+rVV10+SOC single point with band energies, 2 runs (18 atoms, 12 k-points, cell with vacuum): 9.0 min (bands at 12 k-points) and 18 min (with a search for the band edges over many further k-points) on 16 vCPUs (Intel Xeon).", "Together these used 54 vCPU-hours."]}}